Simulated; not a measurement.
{"formula": "Sr2TbAlSe5", "space_group": "Cmc2_1", "property": "point defect", "of": {"defect": "Se vacancy", "site": ["Se", "4a", 0, 0.4975, 0.9148]}, "method": {"name": "r²SCAN+rVV10 supercell at one k-point, searched from several starting structures in PBEsol, corrected for its size, and set against HSE06's band edges", "program": "VASP 6.6.1, with our DFT code for the band edges and the permittivity, and pydefect 0.10.1 for the correction", "known_error": "Seven anion vacancies' levels were 0.6 eV from measured ones on average; formation energies were 0.5 eV off for Schottky and Frenkel pairs, nearly all in halides, and a like calculation of neutral oxygen vacancies was 0.8 eV off."}, "notes": ["The remaining notes are on the crystal's structure and ground state.", "Tb is calculated as trivalent, with its 4f electrons held in the core, so their moment and levels are left out. Its PAW file is pslibrary's, regenerated with an added f projector that was set by agreement with VASP.", "The gap in r²SCAN+rVV10 is usually too narrow, but the 4f levels that are left out, above all Pr's and Tb's, can really lie inside a wide gap, and make the real one narrower still."], "caution": "Some of these results are doubtful; see the notes after them.", "values": {"host_band_gap_eV": 2.46, "stable_charges": [2, 1, 0], "further_charges_may_be_stable": true, "transition_levels": [{"charges": "+2/+1", "above_valence_band_eV": 1.24, "below_conduction_band_eV": 1.22}, {"charges": "+1/0", "above_valence_band_eV": 1.29, "below_conduction_band_eV": 1.17}], "formation_energy_with_fermi_level_at_valence_band_top_eV": {"+2": -1.04, "+1": 0.2, "0": 1.49}, "formation_energy_with_fermi_level_in_mid_gap_eV": 1.42, "growth_for_these_energies": {"favours_the_defect": "most", "chemical_potentials_from_elements_at_0_K_eV": {"Se": -1.83}, "in_equilibrium_with": ["the phases into which the crystal would decompose, in its place", "elemental Al", "solid SrSe from the Materials Project", "solid SrAl₂Se₄ from the Materials Project"]}, "opposite_growth": {"chemical_potentials_from_elements_at_0_K_eV": {"Se": -0.13}, "in_equilibrium_with": ["the phases into which the crystal would decompose, in its place", "solid SrSe from the Materials Project", "solid SrTb₂Se₄ from the Materials Project", "solid Tb₈Se₁₅ from the Materials Project"], "adds_to_formation_energy_eV": 1.7}, "unpaired_electrons": {"+2": 0, "+1": 1, "0": 0}, "capture_of_a_carrier": {"charge_before": 1, "captures": "hole", "zero_phonon_line_eV": 1.24, "relaxation_energy_eV": 1.09, "mean_phonon_energy_meV": 19, "huang_rhys_factor": 56.7, "classical_barrier_to_nonradiative_capture_eV": 0.01, "emission_peak_if_radiative_eV": null, "emission_width_at_300_K_eV": null}}, "structure": {"cell": {"a": 4.088, "b": 18.367, "c": 12.823}, "sites": [["Sr", "4a", 0, 0.1168, 0], ["Sr", "4a", 0, 0.1248, 0.3561], ["Tb", "4a", 0, 0.2064, 0.655], ["Al", "4a", 0, 0.4425, 0.2549], ["Se", "4a", 0, 0.0423, 0.6505], ["Se", "4a", 0, 0.2941, 0.0053], ["Se", "4a", 0, 0.3166, 0.3137], ["Se", "4a", 0, 0.356, 0.6761], ["Se", "4a", 0, 0.4975, 0.9148]], "relaxed_in": "r²SCAN+rVV10", "starting_structure": "a calculated one from the Alexandria database"}, "ground_state": {"method": "r²SCAN+rVV10", "program": "our DFT code", "energy_above_hull_meV_per_atom": 8, "magnetic_order_without_4f_moments": "none"}, "notes_on_the_results": {"notes": ["Charges from +2 to 0 were calculated, in a supercell of 54 atoms whose images lie 11.0 Å apart. There, at one mean-value k-point, away from Γ, VASP relaxed eight defect structures with PBEsol, and then, with r²SCAN+rVV10, the best at each charge that the defect held. A relaxation stops, often at its first step in the second functional, once it is predicted to gain under 4 meV more in the first or 8 meV in the second, and that gain is counted. One that runs out of steps may have up to 50 meV left. The size correction (after Kumagai and Oba) uses a static permittivity of 12.5 to 13.1 by axis. Of three sites it is on the one that is lowest at a charge of +2, by 0.27 and 0.93 eV in PBEsol. Its other charges were started only there, and on another site its levels may differ. Of the five sites that Se has, only three were calculated.", "Aligned by the mean electrostatic potential, HSE06's valence-band top lies 0.30 eV below r²SCAN+rVV10's, and its conduction-band bottom 0.13 eV above r²SCAN+rVV10's, whose gap is 2.03 eV with the supercell's settings. The 4f electrons of Tb are held in the core, so any band edge, level or trapping that they would bring is left out. Unless it is said below, a deep level stays put while those edges move, so its depth changes by that edge's shift.", "At a charge of +2, one Al atom nearby moves 1.2 Å away from the site, and then has 4 Se at 2.38 to 2.61 Å. At a charge of +1, with one unpaired electron and 38% of the atoms' spin on one Al, its nearest Al (at first 2.33 Å away) moves about 0.05 Å inwards. At a charge of 0, its nearest Al (at first 2.33 Å away) moves about 0.5 Å inwards.", "These energies put the crystal 8 meV per atom above its competing phases of other formulas, which is within the functional's error, so it is taken as level with them, which narrows the chemical potentials' range or fixes them.", "At a charge of +1 the defect can capture a hole from the valence-band top, which frees 1.24 eV. The atoms then move, by 9.8 amu^½ Å in mass-weighted distance, and give 1.09 eV to phonons, so the emission peaks at 0.15 eV. Of that relaxation, 0.21 eV is the correction for the cell's size, mostly for the ions' polarisation beyond it. The motion and its forces are only those within the cell. By the forces that set off that motion, the phonons' mean energy is 19 meV, and so the Huang–Rhys factor is 57. That makes the band 0.34 eV wide at half its height in the cold, and 0.57 eV at 300 K. The two states' parabolas cross 0.01 eV up, which is the classical barrier to capture without light. Any error in HSE06's gap passes into these energies. Stiff modes rule the phonons' mean energy, so the Huang–Rhys factor is a lower bound. By these energies so much of what the capture frees goes to phonons that it would hardly give light, so its peak and width are only for information. In our tests in GaN, this method's emission peaks were 0.15 to 0.9 eV too low.", "No run was made at a negative charge, since the search stops where PBEsol shows no level of the defect's own for more electrons, so such a state isn't ruled out.", "With the Fermi level less than 0.52 eV above the valence-band top its energy is below zero, so it would form until it had pushed the Fermi level back.", "The charge +1 is stable by only 0.03 eV, which is within this method's error, so it may not be stable at all. Only the nearest neighbours are listed, so longer bonds may be left out. HSE06 often makes so wide a gap too narrow, by a few tenths of an eV or, in the widest, by over 2 eV, so levels may lie further from one edge or both than is given, and one just inside the true gap may be missed. The edges' error also passes into the formation energies of charged states, and of those with a shallow or localised carrier."]}, "run_times": {"this_property": ["Our DFT code, r²SCAN single point, 2 runs (18 atoms): 32 s (20 k-points) and 84 s (80 k-points) on 4 vCPUs (Intel Xeon).", "Our DFT code, r²SCAN single point with band energies (18 atoms, 20 k-points, bands at 48 k-points): 29 s on 16 vCPUs (Intel Xeon).", "Our DFT code, r²SCAN single point with band energies, 2 runs (18 atoms): 26 s (20 k-points, bands at 9 k-points) and 61 s (81 k-points, bands at 4 k-points) on 4 vCPUs (Intel Xeon).", "Our DFT code, HSE06 single point (18 atoms, 20 k-points): 3.3 min on 16 vCPUs (Intel Xeon).", "Our DFT code, r²SCAN DFPT Γ-point phonons, permittivity and Born charges with their ground state (18 atoms, 40 k-points, 384-point k-mesh for the field's response in a reduced basis): 40 min on 16 vCPUs (Intel Xeon).", "pydefect, finite-size charge corrections, 10 runs: 2 to 3 s each on 4 vCPUs, summing to 23 s.", "Its runs, timed or not, include those on the perfect crystal, and any on an element, but not those behind its hull of competing phases."]}}